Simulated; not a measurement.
{"material": "amorphous SiO₂/largely crystalline HfO₂ with an oxide layer of 50% Sn and 50% Ti, at 10.9×10¹⁴ cations/cm²", "family": "thinner and thicker dipole layers between amorphous silica and largely crystalline hafnia", "design": {"dopant": "Ti", "codopant": "Sn", "share": 50, "cations": 12}, "added_cations_1e14_per_cm2": {"Sn": 5.44, "Ti": 5.44}, "method": "Learned potentials made this structure. NEP89 quenched the two films, and PET-MAD relaxed them, and then, with every mass set to 25 u, melted the middle of the stack at 5000 K, held it at 3200 K for 4.5 ps, cooled it to 1400 K in 9 ps and then to 100 K, and relaxed it. r²SCAN at 500 eV (PAW, Γ point, dipole correction) then relaxed it for up to 12 steps, towards 0.12 eV/Å. Atoms tagged 0 stayed where the potentials put them, and those tagged 2 moved as one body. The undoped stacks' and crystalline oxides' values were calculated beforehand in the DFT code, with the same PAW files. A threshold shift is the vacuum step of a blank, which is the same stack with a layer of HfO₂, less this stack's. The blank's layer has as many cations as this one. What HSE06 adds to the blank is taken from a blank with eight. No cell was tested for whether bonds still join the silica to the hafnia.", "check_against_measurements": "At this dose the method failed its check. With La, Al and Y, mean shifts from the blank were 0.37 V off, where predicting no shift gives 0.29, though the three came out in the measured order. From the stack with no layer, which wasn't the check's zero, they were 0.20 V off. The measured values were interpolated or scaled from other doses, and the other elements and quantities are unchecked at this one. No measured shift was compared for Sn. Measured with Ti alone, in other stacks: about +0.25 V for 1 nm of its oxide (Maeng et al., Applied Physics Letters 96, 082905, 2010).", "limits": "There is no silicon channel, gate metal or fixed charge, and the layer was put at the interface by hand. The potentials have no explicit long-range electrostatics. PET-MAD's energies favour large dipoles more than r²SCAN's do, so it probably exaggerates differences between layers. The slab's free faces can set its gap. The melt's height is fixed by an assumed volume for each oxide, which the added thickness mostly repeats.", "note": "This is one small glass. Its step scatters from glass to glass by 0.6 to 1.2 V, depending on the layer, so only the mean of many is a prediction. A state's shares are as the DFT code divides it among the atoms, and another division would give other shares.", "zero_of_the_shifts": "The blank only adds HfO₂ to HfO₂, which should shift nothing, yet its vacuum step lies 0.41 ± 0.05 V from that of the stack with no layer, for an unknown cause. So the zero of these shifts is unsure by about that much, and those from the blank were mostly more negative than the measured ones. This layer's mean shift is negative from the blank and positive from the stack with no layer, so the calculation doesn't show which way it moves a threshold.", "threshold_shift_of_all_cells_V": {"mean": -0.137, "standard_error": 0.065, "cells": 120, "mean_from_the_stack_with_no_layer": 0.294}, "r2SCAN": {"vacuum_step_hafnia_less_silica_eV": -1.727, "slab_gap_eV": 3.265, "highest_filled_state_shares": {"O": 0.95, "Si": 0.0, "Hf": 0.01, "Ti": 0.01, "Sn": 0.02}, "lowest_empty_state_shares": {"O": 0.31, "Si": 0.01, "Hf": 0.02, "Ti": 0.59, "Sn": 0.07}, "threshold_shift_V": 0.475, "largest_force_left_eV_per_angstrom": 0.106, "dopants": {"Sn": {"effective_coordination_number": 5.1, "oxygen_bond_angstrom": 2.033, "share_of_its_oxygens_on_Si": 0.2, "share_of_its_oxygens_on_Hf": 0.6}, "Ti": {"effective_coordination_number": 4.01, "oxygen_bond_angstrom": 1.832, "share_of_its_oxygens_on_Si": 0.32, "share_of_its_oxygens_on_Hf": 0.52}}, "Si_O_Si_bridges": 41, "oxygens_on_one_Si": 14, "O_O_bonds": 0}, "structure_from_the_learned_potentials": {"cell_angstrom": [10.5, 10.5, 30.0], "elements": "O O O O Si O O Si Si Si O O Si O O O O Si Si O O O O O Si Si O Si O O O O O Si Si Si O Si Si Si Si O O O O O O Si O O O O O O O O O O Si Si Si O O Si O O Si O O O Si O O O Hf O O Hf O O O Hf O O Hf O Hf Hf O O O O Hf Hf Hf O O O Hf Hf O O O O O O O Hf Hf Hf Hf O O Hf Hf O O O O Hf O O Hf Hf O Hf O Hf O O O Hf O O O O O O Hf O O O O O O Ti O Sn Sn O Ti O Ti O O O O Sn O O Ti O Ti Sn Sn O O O O O O O O O O Sn O O Ti O", "tags": "010010111110011101101110100110101000000001110010011010100001000001101110212112121222212221121112211222222211111112221111121121121212121222221211111111111111111111111111111111111111", "positions_angstrom": [[6.782, 2.084, 7.24], [9.581, 8.086, 10.406], [2.41, 1.189, 8.038], [6.141, 0.869, 5.001], [1.65, 5.027, 11.736], [6.708, 7.78, 6.269], [4.546, 7.609, 11.688], [0.135, 0.711, 11.169], [10.202, 4.919, 9.51], [3.457, 7.322, 12.874], [0.242, 4.54, 12.5], [4.824, 8.987, 5.122], [7.979, 6.825, 6.687], [1.444, 5.224, 15.002], [4.748, 6.285, 9.401], [1.102, 5.349, 10.239], [10.348, 5.186, 7.922], [2.562, 0.376, 9.434], [8.414, 7.248, 9.617], [9.706, 1.882, 7.643], [1.518, 1.049, 10.463], [4.235, 6.555, 14.086], [8.854, 5.723, 9.922], [5.014, 4.557, 7.438], [5.314, 0.813, 10.926], [10.426, 5.354, 6.307], [1.465, 5.712, 5.855], [9.741, 3.329, 11.876], [2.161, 9.35, 9.06], [2.702, 5.34, 8.133], [9.896, 3.477, 10.246], [10.083, 3.88, 5.75], [10.341, 1.85, 12.266], [9.359, 0.531, 8.477], [7.016, 2.098, 5.628], [4.957, 0.007, 5.729], [5.346, 5.989, 5.179], [6.513, 0.741, 8.097], [1.21, 9.049, 7.761], [5.143, 7.518, 5.789], [9.977, 2.309, 6.096], [6.927, 7.483, 10.26], [0.392, 9.76, 12.005], [8.249, 3.402, 12.438], [9.336, 6.486, 5.812], [7.905, 10.429, 8.116], [5.305, 2.071, 11.93], [2.366, 6.455, 7.006], [0.948, 1.643, 5.762], [3.925, 0.384, 10.237], [6.243, 1.113, 9.632], [7.331, 5.355, 6.876], [10.065, 7.269, 13.026], [8.602, 1.874, 5.288], [4.172, 3.739, 9.838], [1.222, 7.476, 7.551], [6.362, 3.542, 5.227], [3.753, 7.246, 6.652], [2.174, 0.802, 6.442], [5.55, 6.716, 10.736], [5.979, 4.816, 6.157], [10.334, 9.829, 8.036], [5.356, 10.391, 7.326], [4.13, 4.898, 8.754], [1.809, 9.721, 6.413], [2.237, 6.416, 12.29], [2.178, 4.639, 16.303], [3.577, 0.885, 5.621], [9.451, 0.664, 10.087], [5.922, 5.386, 11.588], [9.742, 8.454, 11.98], [8.545, 7.534, 8.007], [7.545, 5.678, 23.173], [7.513, 4.577, 20.545], [2.293, 6.797, 23.47], [8.381, 9.142, 16.642], [9.803, 3.912, 17.567], [9.295, 1.546, 23.471], [2.333, 6.948, 21.298], [7.543, 8.204, 22.981], [10.456, 9.557, 14.796], [4.043, 4.214, 24.57], [4.035, 2.957, 22.986], [5.793, 8.17, 24.932], [2.293, 1.549, 23.471], [9.669, 6.672, 16.034], [5.795, 6.796, 23.464], [4.042, 9.463, 24.568], [2.296, 5.363, 24.999], [6.914, 8.15, 19.093], [9.306, 7.758, 19.095], [0.54, 8.204, 22.983], [7.62, 6.592, 20.247], [3.857, 2.922, 20.793], [5.218, 8.395, 17.95], [5.796, 5.362, 24.993], [0.541, 2.955, 22.988], [7.122, 5.68, 14.801], [8.424, 9.663, 18.706], [5.794, 1.546, 23.469], [9.294, 2.919, 24.941], [2.291, 8.171, 24.939], [5.793, 0.11, 24.996], [2.294, 0.112, 24.997], [4.043, 0.432, 23.177], [7.543, 2.954, 22.985], [5.658, 1.963, 21.296], [0.549, 3.393, 20.922], [7.517, 2.673, 20.817], [4.579, 3.242, 17.569], [4.061, 8.187, 20.904], [4.847, 9.7, 19.897], [1.64, 5.451, 17.594], [0.543, 9.459, 24.568], [7.544, 9.459, 24.566], [9.294, 0.109, 24.998], [4.1, 1.734, 19.141], [3.972, 7.191, 19.118], [9.262, 0.815, 17.664], [0.378, 8.114, 20.648], [9.28, 6.963, 21.386], [7.544, 0.429, 23.179], [7.474, 3.669, 14.247], [10.153, 6.098, 18.084], [9.293, 8.168, 24.936], [2.433, 5.746, 19.586], [3.955, 4.315, 19.224], [7.545, 4.212, 24.566], [0.283, 5.045, 19.853], [9.292, 5.362, 24.995], [7.836, 2.595, 15.891], [0.544, 4.211, 24.572], [2.233, 1.714, 21.27], [5.792, 2.922, 24.937], [5.781, 7.002, 21.29], [0.544, 0.428, 23.178], [0.546, 5.676, 23.179], [2.292, 2.921, 24.943], [9.295, 6.795, 23.466], [4.035, 8.206, 22.983], [6.554, 2.685, 18.752], [4.043, 5.68, 23.178], [9.384, 2.211, 21.311], [2.377, 4.297, 21.127], [5.423, 4.043, 13.932], [3.172, 0.432, 16.42], [1.163, 7.296, 19.019], [0.367, 2.173, 17.272], [1.571, 0.431, 19.717], [8.435, 9.293, 12.294], [1.392, 9.848, 13.862], [8.1, 5.681, 18.293], [10.345, 5.828, 14.333], [2.65, 8.588, 13.465], [9.29, 4.523, 14.578], [3.858, 9.357, 16.841], [7.659, 0.664, 14.205], [9.005, 0.414, 15.641], [6.839, 8.409, 14.307], [5.888, 7.118, 16.566], [5.248, 5.512, 15.155], [2.463, 0.464, 14.737], [5.8, 0.679, 19.292], [7.736, 7.418, 15.769], [7.792, 3.782, 17.527], [2.723, 3.898, 12.12], [5.796, 10.12, 11.892], [10.269, 9.942, 19.95], [6.325, 10.268, 17.859], [4.509, 1.618, 16.46], [6.038, 4.329, 16.733], [1.735, 0.506, 17.692], [2.153, 3.068, 16.755], [2.24, 9.351, 20.666], [3.788, 4.824, 16.272], [4.67, 3.881, 11.813], [7.511, 0.544, 20.016], [0.789, 2.267, 19.275], [7.005, 9.787, 13.214], [10.475, 1.715, 15.409]]}, "structure_after_r2SCAN": {"cell_angstrom": [10.5, 10.5, 30.0], "elements": "O O O O Si O O Si Si Si O O Si O O O O Si Si O O O O O Si Si O Si O O O O O Si Si Si O Si Si Si Si O O O O O O Si O O O O O O O O O O Si Si Si O O Si O O Si O O O Si O O O Hf O O Hf O O O Hf O O Hf O Hf Hf O O O O Hf Hf Hf O O O Hf Hf O O O O O O O Hf Hf Hf Hf O O Hf Hf O O O O Hf O O Hf Hf O Hf O Hf O O O Hf O O O O O O Hf O O O O O O Ti O Sn Sn O Ti O Ti O O O O Sn O O Ti O Ti Sn Sn O O O O O O O O O O Sn O O Ti O", "tags": "010010111110011101101110100110101000000001110010011010100001000001101110212112121222212221121112211222222211111112221111121121121212121222221211111111111111111111111111111111111111", "positions_angstrom": [[6.782, 2.084, 7.24], [9.397, 8.371, 10.354], [2.41, 1.189, 8.038], [6.141, 0.869, 5.001], [1.518, 5.28, 11.754], [6.708, 7.78, 6.269], [4.415, 7.731, 11.54], [0.12, 0.947, 11.122], [10.177, 5.024, 9.51], [3.304, 7.589, 12.725], [0.115, 4.748, 12.461], [4.824, 8.987, 5.122], [7.979, 6.825, 6.687], [1.104, 5.755, 14.886], [4.748, 6.287, 9.37], [1.069, 5.488, 10.21], [10.348, 5.186, 7.922], [2.534, 0.411, 9.442], [8.353, 7.361, 9.614], [9.706, 1.882, 7.643], [1.517, 1.2, 10.424], [4.028, 6.837, 13.964], [8.881, 5.885, 9.978], [5.014, 4.557, 7.438], [5.262, 0.906, 10.928], [10.426, 5.354, 6.307], [1.465, 5.712, 5.855], [9.668, 3.51, 11.869], [2.122, 9.38, 9.091], [2.702, 5.34, 8.133], [9.828, 3.595, 10.232], [10.083, 3.88, 5.75], [10.341, 2.053, 12.245], [9.359, 0.531, 8.477], [7.016, 2.098, 5.628], [4.957, 0.007, 5.729], [5.346, 5.989, 5.179], [6.513, 0.741, 8.097], [1.21, 9.049, 7.761], [5.143, 7.518, 5.789], [9.977, 2.309, 6.096], [6.859, 7.561, 10.244], [0.335, 9.985, 11.947], [8.174, 3.507, 12.423], [9.336, 6.486, 5.812], [7.905, 10.429, 8.116], [5.238, 2.192, 11.912], [2.366, 6.455, 7.006], [0.948, 1.643, 5.762], [3.887, 0.433, 10.249], [6.217, 1.125, 9.633], [7.331, 5.355, 6.876], [9.853, 7.639, 12.917], [8.602, 1.874, 5.288], [4.115, 3.755, 9.853], [1.222, 7.476, 7.551], [6.362, 3.542, 5.227], [3.753, 7.246, 6.652], [2.174, 0.802, 6.442], [5.482, 6.799, 10.707], [5.979, 4.816, 6.157], [10.334, 9.829, 8.036], [5.356, 10.391, 7.326], [4.13, 4.898, 8.754], [1.809, 9.721, 6.413], [2.012, 6.74, 12.231], [1.718, 5.151, 16.218], [3.577, 0.885, 5.621], [9.436, 0.793, 10.064], [5.827, 5.503, 11.628], [9.572, 8.826, 11.887], [8.545, 7.534, 8.007], [6.993, 6.353, 23.069], [7.116, 5.173, 20.171], [1.742, 7.472, 23.366], [8.059, 9.46, 16.684], [9.267, 4.462, 17.558], [8.744, 2.221, 23.367], [1.799, 7.576, 21.197], [6.991, 8.88, 22.877], [10.393, 9.802, 14.801], [3.492, 4.889, 24.466], [3.483, 3.632, 22.883], [5.242, 8.845, 24.829], [1.741, 2.224, 23.367], [9.381, 7.144, 15.945], [5.244, 7.471, 23.361], [3.491, 10.138, 24.464], [1.744, 6.038, 24.896], [6.426, 8.724, 19.001], [8.833, 8.285, 19.058], [-0.011, 8.879, 22.88], [7.095, 7.22, 20.168], [3.32, 3.521, 20.716], [4.714, 8.95, 17.823], [5.245, 6.037, 24.889], [-0.01, 3.63, 22.884], [6.764, 5.938, 14.964], [7.961, 10.202, 18.653], [5.243, 2.221, 23.366], [8.743, 3.594, 24.837], [1.739, 8.846, 24.835], [5.242, 0.785, 24.892], [1.743, 0.787, 24.893], [3.491, 1.106, 23.073], [6.991, 3.629, 22.881], [5.141, 2.634, 21.223], [0.013, 3.996, 20.807], [6.978, 3.273, 20.674], [4.018, 3.758, 17.546], [3.539, 8.829, 20.793], [4.362, 10.286, 19.762], [1.208, 6.0, 17.504], [-0.008, 10.134, 24.464], [6.993, 10.134, 24.462], [8.743, 0.784, 24.894], [3.542, 2.294, 19.102], [3.484, 7.773, 19.046], [8.844, 1.222, 17.541], [-0.111, 8.687, 20.556], [8.731, 7.59, 21.31], [6.993, 1.104, 23.075], [7.263, 4.031, 14.132], [9.741, 6.676, 17.996], [8.741, 8.842, 24.832], [1.965, 6.354, 19.497], [3.476, 4.902, 19.176], [6.994, 4.887, 24.462], [-0.233, 5.673, 19.765], [8.741, 6.036, 24.891], [7.389, 3.208, 15.873], [-0.007, 4.886, 24.468], [1.669, 2.336, 21.174], [5.241, 3.597, 24.834], [5.271, 7.615, 21.193], [-0.007, 1.103, 23.074], [-0.006, 6.351, 23.075], [1.741, 3.596, 24.839], [8.744, 7.47, 23.362], [3.484, 8.881, 22.879], [6.021, 3.208, 18.656], [3.491, 6.355, 23.074], [8.832, 2.842, 21.204], [1.832, 4.901, 21.014], [5.164, 4.27, 13.916], [2.65, 0.964, 16.3], [0.702, 7.905, 18.892], [-0.214, 2.718, 17.168], [1.068, 1.037, 19.601], [8.379, 9.798, 12.262], [1.296, 10.091, 13.755], [7.595, 6.445, 17.858], [9.999, 6.368, 14.295], [2.646, 8.956, 13.302], [8.978, 5.015, 14.414], [3.322, 9.897, 16.746], [7.419, 0.89, 14.335], [8.899, 0.513, 15.578], [6.923, 8.552, 14.241], [5.379, 7.698, 16.47], [4.898, 5.74, 15.072], [2.166, 0.914, 14.515], [5.32, 1.251, 19.098], [7.334, 7.667, 15.98], [7.259, 4.415, 17.441], [2.644, 4.221, 12.179], [5.677, 10.223, 11.938], [9.776, 10.515, 19.877], [5.862, 10.791, 17.713], [3.99, 2.122, 16.442], [5.458, 4.93, 16.861], [1.233, 1.058, 17.591], [1.587, 3.6, 16.696], [1.741, 9.97, 20.55], [3.32, 5.225, 16.141], [4.549, 3.993, 11.808], [6.995, 1.145, 19.896], [0.232, 2.838, 19.175], [6.908, 10.015, 13.259], [10.061, 2.096, 15.327]]}, "run_times": ["melt and quench of 2 cells with the learned potential PET-MAD, 64 runs (180 atoms): 2,502 to 6,397 s each on 4 vCPUs (AMD EPYC, Intel Xeon).", "r²SCAN relaxation, 127 runs (180 atoms): 124 to 801 s each on 16 vCPUs (AMD EPYC, Intel Xeon).", "HSE06 single point, 4 runs (180 atoms): 538 to 1,555 s each on 16 vCPUs (AMD EPYC, Intel Xeon)."]}